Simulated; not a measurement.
{"formula": "Ni3Cu", "space_group": "P6_3/mmc", "property": "optical response and colour of a metal", "method": {"name": "r²SCAN", "program": "dft", "known_error": "In our tests on 21 metals, its reflectance near 633 nm missed the measured one by 4 percentage points in the median, but by 19 to 28 in copper, TiN and AuAl₂, and in an earlier test by 38 in VN."}, "notes": ["The spectrum is that of independent particles, without local fields or spin–orbit coupling. The free electrons' damping isn't calculated, but taken as 0.1 eV. The transitions between bands are smeared by 0.1 eV, and their lifetimes, which would smooth peaks and dips, are left out.", "A reflectance is a flat surface's at normal incidence, and the colour is that of its mirror reflection in daylight. They and ε are means over polarisations. The film is free-standing and has that mean ε, and the sunlight is AM1.5G. The sphere is far smaller than the wavelength, and a value for a range is a mean over photon energy.", "r²SCAN puts the filled d bands of Cu too high, so any transitions from them begin too low, in a true metal by some tenths of an eV. These are the figures of the magnetic order that is given, and can change much with that order. The plasma energy and colour can be far off if the moments are false.", "The lowest plasmon is taken as the first energy at which ε₁ rises through zero with an ε₂ under 2, or under 5 if that zero is sharp.", "The remaining notes are on the crystal's structure and ground state.", "r²SCAN can give a metal moments that are too large, or that the real one lacks, and can choose the wrong order."], "caution": "The crystal's structure or ground state is in some doubt; see the notes after the results.", "values": {"unscreened_plasma_energy_of_free_electrons_eV": 5.81, "least_unscreened_plasma_energy_over_polarisations_eV": 5.49, "polarisation_of_plasmon_and_onset": "none, as they are those of the mean ε", "lowest_plasmon_eV": null, "interband_onset_eV": null, "reflectance_percent": {"450 nm": 62, "550 nm": 68, "633 nm": 68, "650 nm": 68}, "permittivity_at_633_nm": {"ε1": -13, "ε2": 20}, "interband_ε2": {"0.5 eV": 107, "0.75 eV": 61, "1 eV": 37, "1.25 eV": 32, "1.5 eV": 25, "2 eV": 19, "3 eV": 9.4, "5 eV": 4.9}, "plasmonic_quality_−ε1/ε2_at_633_nm": 0.63, "colour_CIELAB": {"L*": 85, "a*": -1, "b*": 4, "C*": 4}, "sunlight_absorbed_by_an_opaque_piece_percent": 29, "daylight_through_a_10_nm_film_percent": 23, "width_of_hyperbolic_range_eV": 0.0, "absorption_of_a_small_sphere_in_water_um2_per_um3": {"400 to 700 nm": 17, "700 to 1350 nm": 3.7}, "mean_interband_ε2_from_800_to_2500_nm": 48}, "structure": {"cell": {"a": 4.935, "c": 4.069}, "sites": [["Ni", "6h", 0.8346, 0.6692, 0.25], ["Cu", "2c", "1/3", "2/3", 0.25]], "relaxed_in": "r²SCAN", "starting_structure": "a calculated one from the Alexandria database"}, "ground_state": {"method": "r²SCAN", "program": "dft", "energy_above_hull_meV_per_atom": 67, "magnetic_order": "ferromagnetic"}, "notes_on_the_results": {"notes": ["The free electrons' plasma energy is 5.81 eV (6.0 across c and 5.5 along c). The mean ε₁ first rises through zero at 4.89 eV, but with an ε₂ of 4.4 that is too damped to count as a plasmon. With such a loss a zero counts only if its width is under a fifth of its energy, and this one's width is 1.02 eV. The mean ε has no plasmon up to 24 eV. By axis, the lowest plasmons are: none under 8 eV (a zero at 4.90 eV is too damped) across c and 4.86 eV along c.", "Up to 8 eV, the mean ε₂ of the transitions between bands has a local peak of 8.7 at 5.7 eV. It is already over 1 at 0.3 eV, the lowest energy that is looked at, so no onset is given.", "At 633 nm, depending on the polarisation, it reflects 70% across c and 64% along c, a contrast of 6 points.", "Between 0.5 and 5 eV, a small sphere of it in water absorbs with its most prominent peak at 4.55 eV, where its cross-section for each volume is 91 μm² per μm³ and ε is −1.8 + 4.7i. The sphere's plasmon needs ε₁ near −3.5 and a small ε₂.", "From 5.53 eV to 5.66 eV, ε₁ is negative for one polarisation and positive for another. But to count as hyperbolic it has to be larger in size than ε₂ in both, and no such range is 0.05 eV wide. Within that stretch it comes nearest at 5.61 eV, where ε is −0.36 + 8.0i across c and 0.26 + 7.2i along c.", "The remaining notes are on the crystal's structure and ground state.", "Another structure of this formula, one from Alexandria in space group R-3m, lies 41 meV per atom below the crystal."]}, "run_times": {"this_property": ["r²SCAN single point with independent-particle optics (8 atoms, 1,200 k-points, 138 bands, k·p interpolation between the k-points, spin-polarised): 4.0 min on 4 vCPUs (AMD EPYC)."]}}